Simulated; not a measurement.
{"formula": "V2RuIr", "space_group": "Immm", "property": "electric field gradients and quadrupole couplings", "method": {"name": "r²SCAN", "program": "dft", "known_error": "These runs use the DFT code's usual PAW data, as the ground state did."}, "notes": ["The gradients are for atoms at rest. Vzz is the tensor's principal value of largest size. A coupling is the size of eQVzz/h, for the isotope's tabulated quadrupole moment Q (Stone, IAEA, INDC(NDS)-0833, 2021).", "Spin–orbit coupling is left out, which can move the gradients at and beside Ir. In our tests it moved some heavy elements' by next to nothing, and Bi's in Bi₂Se₃ by over half.", "The gradients are those of the magnetic state, whose order, uneven filling of the orbitals or slight distortion can give a site a gradient or an asymmetry that the structure's symmetry forbids. Where it makes a site's atoms differ, the largest is given. An NQR line leaves out the hyperfine field of that order, which would split it.", "The remaining notes are on the crystal's structure and ground state.", "r²SCAN can give a metal moments that are too large, or that the real one lacks, and can choose the wrong order."], "caution": "Some of these results are doubtful; see the notes after them.", "structure": {"cell": {"a": 5.679, "b": 5.789, "c": 6.603}, "sites": [["V", "8n", 0.2479, 0.2851, 0], ["Ru", "4i", 0, 0, 0.2215], ["Ir", "4j", 0.5, 0, 0.2173]], "relaxed_in": "r²SCAN", "starting_structure": "a calculated one from the Alexandria database"}, "values": {"sites": {"V": {"Vzz_1e21_V_per_m2": -0.87, "asymmetry": 0.07, "isotope": "51V", "quadrupole_coupling_size_MHz": 1.1, "highest_NQR_line_MHz": 0.235}, "Ru": {"Vzz_1e21_V_per_m2": 1.97, "asymmetry": 0.81, "isotope": "101Ru", "quadrupole_coupling_size_MHz": 21.9, "highest_NQR_line_MHz": 5.97}, "Ir": {"Vzz_1e21_V_per_m2": 3.76, "asymmetry": 0.35, "Vzz_axis": "along b (towards a neighbouring Ru)", "isotope": "191Ir", "quadrupole_coupling_size_MHz": 74.3, "highest_NQR_line_MHz": 37.9}}}, "ground_state": {"method": "r²SCAN", "program": "dft", "energy_above_hull_meV_per_atom": 0, "magnetic_order": "antiferromagnetic"}, "notes_on_the_results": {"notes": ["At Ir, a coarser mesh of k-points changes the gradient by 7%.", "By Löwdin's projections in the DFT code, Ir's d orbitals hold 7.93 electrons, and dxy + dx²−y² − (dxz + dyz)/2 − dz² is −0.03, with z along the axis of Vzz. These counts move charge from anions to cations, so they compare only between sites with like neighbours, and to about 0.03 electron. A positive imbalance makes Vzz more positive, but uneven p orbitals, which aren't counted, often outweigh it.", "The gradient at Ir is less sure than the known error says.", "At V and Ru, a coarser mesh of k-points may change the gradient by up to a quarter, or by 0.04 × 10²¹ V/m² where it is small.", "Where the asymmetry is near 1, Vzz's sign and axis say little."]}, "run_times": {"this_property": ["r²SCAN single point with electric field gradients (16 atoms, 864 k-points, spin-polarised): 50 s on 16 vCPUs (Intel Xeon).", "r²SCAN single point with electric field gradients on a coarser k-mesh as a check (16 atoms, 420 k-points, spin-polarised): 55 s on 16 vCPUs (Intel Xeon).", "r²SCAN single point (16 atoms, 432 k-points, spin-polarised): 74 s on 16 vCPUs (Intel Xeon).", "Together these used 48 vCPU-minutes."]}}